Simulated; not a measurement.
{"formula": "PbPdPaSe3", "space_group": "P2_1/m", "property": "refractive index and optical absorption", "method": {"name": "r²SCAN+rVV10 by independent particles, moved to HSE06's gap, without excitons, local fields, phonons or spin–orbit coupling", "program": "dft", "known_error": "In our test on PbTe, whose gap spin–orbit coupling nearly closes, this method falsely made it a solar cell of 28% efficiency."}, "notes": ["Spin–orbit coupling, which is left out, splits a partly filled f shell, and may change the gap and this spectrum markedly.", "The onsets share the error of HSE06's gap. We have no test on such magnets, and in our tests on four magnetic dioxides of actinides HSE06 missed the measured gap by 0.3 eV on average.", "The remaining notes are on the crystal's structure and ground state.", "Few compounds of Pa have been made, so a missing competing phase is likelier than usual.", "A partly filled 5f shell has several states in r²SCAN, and a calculation can end in one that is up to 0.1 eV per atom above the lowest, with another gap and another ranking of the magnetic orders.", "r²SCAN puts the filled 5f levels of protactinium too high and the empty ones too low, so the real gap may be much wider than r²SCAN's.", "The ground state's band edges weren't searched for again with spin–orbit coupling, so its gap with that may be too wide. The ground state's two gaps alone don't show whether spin–orbit coupling has inverted the bands.", "With spin–orbit coupling a gap in r²SCAN+rVV10 is usually too narrow, unless the bands are inverted, so it needn't be nearer the real one than the gap without.", "r²SCAN+rVV10 can choose the wrong magnetic order, or give one to a crystal that really has none."], "caution": "Some of these results are doubtful; see the notes after them.", "values": {"refractive_index_at_long_wavelengths": 3.05, "electronic_permittivity": 9.28, "refractive_index_at_589_nm": 3.1, "refractive_index_at_589_nm_by_polarisation": {"at 26° from a": 2.82, "at 17° from c": 3.09, "at 11° from b": 3.39}, "birefringence_at_long_wavelengths": 0.222, "birefringence_at_589_nm": 0.571, "abbe_number": null, "onset_of_direct_absorption_at_1_per_μm_eV": 1.68, "onset_above_band_gap_eV": 0.19, "onset_of_direct_absorption_at_10_per_μm_eV": 1.79, "direct_absorption_at_589_nm_per_μm": 7.5, "efficiency_of_an_ideal_solar_cell_0.5_μm_thick_by_direct_absorption_percent": 25.4}, "structure": {"cell": {"a": 7.755, "b": 4.155, "c": 9.95, "beta": 102.4}, "sites": [["Pb", "2e", 0.1982, 0.25, 0.3346], ["Pd", "2e", 0.0538, 0.25, 0.6066], ["Pa", "2e", 0.6863, 0.25, 0.1596], ["Se", "2e", 0.071, 0.25, 0.8639], ["Se", "2e", 0.5775, 0.25, 0.859], ["Se", "2e", 0.7255, 0.25, 0.4461]], "relaxed_in": "r²SCAN+rVV10", "starting_structure": "a calculated one from the Alexandria database"}, "ground_state": {"method": "r²SCAN+rVV10", "program": "dft", "energy_above_hull_meV_per_atom": 74, "magnetic_order": "antiferromagnetic"}, "notes_on_the_results": {"notes": ["Spin–orbit coupling takes much of r²SCAN+rVV10's gap, so this spectrum, which lacks it, may be far from the real one.", "Every transition is moved up by 1.18 eV, which makes the least direct gap 1.61 eV, as in HSE06. The band gap in HSE06 is 1.48 eV, and without phonons nothing is absorbed between the two.", "The transition across r²SCAN+rVV10's least direct gap is forbidden or nearly so: its Kane energy 2|p|²/m is under 0.01 eV. The first transition at that point whose mean Kane energy is 1 eV or more lies 1.82 eV higher.", "The polarisations' onsets lie close together: their spread, from where one reaches 1 per μm to where all do, is 0.02 eV.", "Up to 9 eV, the mean ε₂, smoothed by 0.1 eV, has peaks of 3.6 at 1.9 eV and 12 at 4.8 eV.", "Light of 589 nm lies above the direct gap, so the index there is the real part of a complex one, which we haven't tested and which can change fast with the wavelength. The mean index rises by 0.0366 from 656 to 486 nm, for an Abbe number of 57.5, which doesn't count, since the crystal absorbs at or near those wavelengths.", "Sunlight (AM1.5G) offers 29.6 mA/cm² above the band gap of 1.48 eV, of which a film 500 nm thick on a mirror, with no reflection at its front, absorbs 23.4 by direct transitions. With only the radiative loss of a perfect absorber with that gap, a film's efficiency would be 25.4%. That is as uncertain as the absorption near the edge.", "The shift exceeds the gap that it corrects, so the strength of the absorption near the edge is uncertain. Where that absorption is strong, the index is uncertain too, even at long wavelengths. In a magnet one shift for all transitions is crude, and those within an ion's own shell, which colour many such crystals, are missing. Local fields would lower the index and the absorption most for light polarised perpendicular to its layers. In our tests on four layered semiconductors, that index less the one within the layers was 0.2 to 0.6 too high, so a large birefringence may be half the real one, and a small one many times too small or of the wrong sign. With Pb and Pa, spin–orbit coupling could lower the edge by anything from almost nothing to about 1.2 eV, and no value from this spectrum is corrected for that. If p, d or f levels of Pb and Pa form a band edge, spin–orbit coupling mixes them, which can brighten a weak or forbidden transition, though not one that parity forbids. r²SCAN+rVV10 misplaces the f levels of Pa, so the transitions from or to them are unreliable.", "The remaining notes are on the crystal's structure and ground state.", "The ground state's moments on protactinium are the spins alone, without the orbital moments that spin–orbit coupling brings. The real moments on protactinium, and their order, may be quite different, or they may vanish.", "Against the structure on which the magnetic orders were first compared, the lowest one's relaxation strains the crystal by up to 2.6% and shifts atoms by up to 0.09 Å."]}, "run_times": {"this_property": ["HSE06 single point with band energies, 2 runs (24 atoms, 12 k-points, bands at 10 k-points, spin-polarised): 28 to 29 min each on 32 vCPUs (Intel Xeon).", "PBEsol+U single point, 2 runs (24 atoms, 6 k-points, spin-polarised): 48 s to 15 min each on 4 vCPUs (Intel Xeon).", "PBEsol+U search for the lowest filling of the orbitals (24 atoms, 6 k-points, spin-polarised, light settings): 17 min on 4 vCPUs (Intel Xeon).", "r²SCAN+rVV10 single point with independent-particle optics (24 atoms, 150 k-points, 181 empty bands, k·p interpolation between the k-points, spin-polarised): 2.4 h on 32 vCPUs (Intel Xeon).", "r²SCAN+rVV10 single point with independent-particle optics (24 atoms, 150 k-points, 1 k-point for the optics, 99 empty bands, spin-polarised): 7.7 min on 16 vCPUs (Intel Xeon).", "Together these used 110 vCPU-hours."]}}